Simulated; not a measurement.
{"formula": "WSe2", "space_group": "P6_3/mmc", "property": "refractive index and optical absorption", "method": {"name": "r²SCAN+rVV10 by independent particles, moved to HSE06's gap, without excitons, local fields, phonons or spin–orbit coupling", "program": "dft", "known_error": "In our tests on 54 crystals with direct gaps over 1.2 eV, it missed the refractive index measured below the gap by 3% on average, while Abbe numbers were about a quarter too high, and absorption near the edge was often only half the measured."}, "notes": ["Local fields would lower the index and the absorption most for light polarised perpendicular to its layers. In our tests on four layered semiconductors, that index less the one within the layers was 0.2 to 0.6 too high, so a large birefringence may be half the real one, and a small one many times too small or of the wrong sign. If p, d or f levels of W form a band edge, spin–orbit coupling mixes them, which can shrink the spread between polarisations.", "The onsets share the error of HSE06's gap. In our tests on 150 semiconductors to which it gave 1 to 4 eV, HSE06 missed the measured gap by 0.3 eV on average, and was up to about 1 eV too narrow in ionic ones.", "The remaining notes are on the crystal's structure and ground state.", "The gap in r²SCAN+rVV10 is typically 20 to 30% too narrow, by our tests."], "caution": "Some of these results are doubtful; see the notes after them.", "structure": {"cell": {"a": 3.3, "c": 13.15}, "sites": [["W", "2c", "1/3", "2/3", 0.25], ["Se", "4f", "1/3", "2/3", 0.6233]], "relaxed_in": "r²SCAN+rVV10", "starting_structure": "a measured one from the Crystallography Open Database"}, "values": {"refractive_index_at_long_wavelengths": 3.44, "electronic_permittivity": 11.9, "refractive_index_at_589_nm": 4.3, "refractive_index_at_589_nm_by_polarisation": {"across c": 4.75, "along c": 3.23}, "birefringence_at_long_wavelengths": 0.666, "birefringence_at_589_nm": 1.517, "abbe_number": null, "onset_of_direct_absorption_at_1_per_μm_eV": 1.94, "onset_above_band_gap_eV": 0.44, "onset_of_direct_absorption_at_10_per_μm_eV": 2.12, "direct_absorption_at_589_nm_per_μm": 9.0, "efficiency_of_an_ideal_solar_cell_0.5_μm_thick_by_direct_absorption_percent": 17.3}, "measured": ["The measured refractive index is about 3.99, for light of 1,550 nm polarised in the basal plane, by spectroscopic ellipsometry, on an exfoliated multilayer flake (Munkhbat et al., ACS Photonics, 2022).", "The measured birefringence is about 1.34, optically negative, for light of 1,550 nm, by spectroscopic ellipsometry, on an exfoliated multilayer flake (Munkhbat et al., ACS Photonics, 2022).", "An index that is measured with visible or near-infrared light lies above its long-wavelength limit, and the more so the nearer the light is to the gap.", "Measured: refractive index 4.5 (at 589 nm, only one index listed).", "Measured: refractive index 3.99 (at 1550 nm, in the basal plane, spectroscopic ellipsometry).", "Measured: refractive index 4.5.", "Measured: refractive index 4.35 (2H, single crystal, in the basal plane, 298 K, long-wavelength limit, interference fringes).", "Measured: size of the birefringence 1.34 (layered, uniaxial, at 1550 nm, optically negative, spectroscopic ellipsometry)."], "ground_state": {"method": "r²SCAN+rVV10", "program": "dft", "energy_above_hull_meV_per_atom": 0, "magnetic_order": "none"}, "notes_on_the_results": {"notes": ["Every transition is moved up by 0.33 eV, which makes the least direct gap 1.94 eV, as in HSE06. The band gap in HSE06 is 1.50 eV, and without phonons nothing is absorbed between the two.", "The transition across r²SCAN+rVV10's least direct gap, at K, is allowed: its Kane energy 2|p|²/m is 3.2 eV, as a mean over polarisations (4.8 across c and 0.00 along c). That is summed over the 2 transitions within about 0.03 eV of the lowest.", "Some polarisation reaches 1 per μm at 1.94 eV, and at 2.73 eV all of them do, a spread of 0.79 eV. By axis, it is first reached at 1.94 eV across c and 2.73 eV along c.", "Up to 9 eV, the mean ε₂, smoothed, has peaks of 15 at 3.3 eV, 15 at 4.8 eV and 14 at 6.2 eV.", "Light of 589 nm lies above the direct gap, so the index there is the real part of a complex one, which we haven't tested and which can change fast with the wavelength. The mean index rises by 0.2746 from 656 to 486 nm, for an Abbe number of 12.0, which doesn't count, since the crystal absorbs at or near those wavelengths.", "Sunlight (AM1.5G) offers 29.0 mA/cm² above the band gap of 1.50 eV, of which a film 500 nm thick on a mirror, with no reflection at its front, absorbs 15.9. With only the radiative loss of a perfect absorber with that gap, a film's efficiency would be 17.3%. That counts only direct absorption. With so indirect a gap a real film also absorbs with a phonon's help, as silicon does, and could be far more efficient.", "Spin–orbit coupling, which is left out, narrows the least direct gap by 0.26 eV, and may move the onsets by as much. The absorption at 589 nm could then be much stronger."]}, "run_times": {"this_property": ["HSE06 single point with band energies (6 atoms, 128 k-points, bands at 2 k-points): 38 s on 16 vCPUs (AMD EPYC).", "r²SCAN+rVV10 single point with independent-particle optics, 2 runs (6 atoms, 243 k-points): 8 s (1 k-point for the optics, 21 empty bands) and 2.3 min (35 empty bands) on 4 vCPUs (AMD EPYC).", "Together these used 20 vCPU-minutes."]}}